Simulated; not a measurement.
{"material": "amorphous La₀.₇B₀.₃O₁.₅ on Si", "family": "amorphous insulators on silicon, germanium and other cubic channels", "design": {"channel": "Si", "host": "La", "guest": "B", "share": 0.3, "nitrogen": 0}, "what": "one cell of amorphous La₀.₇B₀.₃O₁.₅", "formula": "La28B12O60", "method": "Quenched from the melt with the learned potential PET-MAD, which also gave the vibrations, and relaxed with its cell in r²SCAN (our DFT code). The gap with vibrations is from one snapshot, so its difference from the gap at rest is noisy. A gap is at Γ. It passes over one filled level for every 20 anions, and up to as many empty ones that are spread over fewer than ten atoms. The optical permittivity is from r²SCAN in VASP.", "check_against_measurements": {"summary": "This method failed its check, against internal photoemission from one group on 12 channels and photoemission from seven groups on silicon. Between channels, a change in the insulator's conduction edge over the channel's valence edge was 0.68 eV off (root mean square), where 0.5 was allowed and predicting no change gives 0.70. A change of insulator was 0.69 eV off for electrons, against 0.64, and 0.87 for holes, against 0.92. Without silica, both were about twice as far off as predicting no change. Against internal photoemission, the conduction edges of insulators other than silica lay 0.5 eV too low on silicon, on average, and 0.5 eV too high on germanium. Barriers for holes were 0.7 eV too high on average, and Al₂O₃'s and HfO₂'s on silicon 0.9 to 2.3 eV too high. Nine of the alloy channels weren't compared, SiGe among them. The channel's gap, which the barrier for electrons subtracts, is unchecked, as are the density, the permittivity and the bonds.", "properties": {}}, "caveats": ["By our own rule, a cell is partly crystallised if its cations' strongest Bragg peak is over half a perfect crystal's. Glassy ones have 0.15 to 0.4 of it, and some lie between.", "The hybrid's gaps of these glasses can miss those of real films by about 2 eV either way. Silica's is 9.9 eV against a measured 8.9 (Afanas'ev and Stesmans, 2000)."], "quench_ps": 13.8, "partly_crystallised": false, "density_g_cm3": 5.529, "optical_permittivity_zz": 3.74, "gap_ev": {"r2scan": 3.997, "hse06": 5.008, "dielectric_dependent_pbe0": 5.901, "dielectric_dependent_pbe0_with_vibrations": 5.725}, "cations": {"B": {"anions_around": 3.0, "median_bond_angstrom": 1.382}, "La": {"anions_around": 7.179, "median_bond_angstrom": 2.533}}, "largest_force_left_ev_angstrom": 0.617, "structure_from_learned_potential": {"lattice_angstrom": [[11.584, 0.0, 0.0], [0.0, 11.584, 0.0], [0.0, 0.0, 11.584]], "sites_fractional": [["B", 0.4207, 0.5186, 0.6283], ["O", 0.9942, 0.9001, 0.1003], ["O", 0.8402, 0.8116, 0.862], ["La", 0.975, 0.8022, 0.3031], ["B", 0.911, 0.9771, 0.1316], ["La", 0.6909, 0.6536, 0.3028], ["La", 0.3692, 0.1842, 0.3325], ["La", 0.6424, 0.3486, 0.3655], ["O", 0.1238, 0.9246, 0.421], ["O", 0.5566, 0.8371, 0.8909], ["O", 0.1504, 0.5618, 0.5504], ["La", 0.1875, 0.0276, 0.5995], ["O", 0.2371, 0.2166, 0.6726], ["La", 0.1632, 0.0331, 0.0731], ["O", 0.2653, 0.4616, 0.8804], ["La", 0.5124, 0.2667, 0.0075], ["La", 0.2038, 0.2676, 0.8585], ["O", 0.6096, 0.7917, 0.1724], ["B", 0.7535, 0.8091, 0.5214], ["La", 0.5316, 0.7253, 0.7151], ["O", 0.373, 0.6293, 0.623], ["O", 0.3486, 0.426, 0.6335], ["La", 0.3762, 0.4771, 0.2282], ["O", 0.8692, 0.6768, 0.198], ["La", 0.7037, 0.4528, 0.7515], ["B", 0.1515, 0.2994, 0.1318], ["O", 0.8884, 0.3965, 0.8164], ["O", 0.7056, 0.9888, 0.4264], ["La", 0.4382, 0.2379, 0.6481], ["B", 0.8769, 0.4174, 0.4497], ["B", 0.3509, 0.5236, 0.9299], ["O", 0.5266, 0.2356, 0.4695], ["La", 0.1981, 0.7323, 0.0572], ["O", 0.9709, 0.5846, 0.7803], ["B", 0.1673, 0.9656, 0.3189], ["B", 0.7833, 0.0062, 0.5123], ["O", 0.4966, 0.027, 0.2998], ["La", 0.9602, 0.173, 0.3544], ["O", 0.7707, 0.1553, 0.8176], ["O", 0.5458, 0.5219, 0.3283], ["La", 0.8778, 0.2513, 0.0013], ["O", 0.645, 0.7752, 0.5479], ["O", 0.0396, 0.2568, 0.1542], ["O", 0.8138, 0.4868, 0.3752], ["O", 0.028, 0.9854, 0.7439], ["La", 0.2336, 0.719, 0.463], ["La", 0.9355, 0.2078, 0.6885], ["O", 0.8332, 0.3752, 0.5513], ["O", 0.8924, 0.9944, 0.2493], ["O", 0.0607, 0.1767, 0.5293], ["O", 0.354, 0.084, 0.5133], ["O", 0.144, 0.7905, 0.628], ["La", 0.5084, 0.9562, 0.5056], ["O", 0.4039, 0.8183, 0.4098], ["O", 0.0164, 0.1985, 0.8841], ["La", 0.8724, 0.6592, 0.9884], ["B", 0.9776, 0.4647, 0.7761], ["O", 0.6789, 0.5436, 0.1054], ["O", 0.3557, 0.642, 0.9004], ["O", 0.11, 0.6586, 0.2964], ["O", 0.1775, 0.4116, 0.1529], ["O", 0.8431, 0.0393, 0.0569], ["O", 0.5378, 0.5092, 0.6447], ["O", 0.8034, 0.906, 0.5841], ["O", 0.984, 0.3795, 0.4047], ["O", 0.8572, 0.4488, 0.0742], ["La", 0.0023, 0.5029, 0.2229], ["O", 0.8254, 0.7545, 0.4474], ["B", 0.1088, 0.9483, 0.8273], ["B", 0.7381, 0.4538, 0.0582], ["O", 0.7746, 0.2211, 0.2677], ["La", 0.68, 0.0539, 0.2208], ["O", 0.3944, 0.189, 0.866], ["La", 0.4229, 0.8604, 0.217], ["O", 0.2336, 0.226, 0.0822], ["O", 0.1969, 0.0249, 0.8533], ["O", 0.1708, 0.081, 0.2915], ["La", 0.4123, 0.9836, 0.8648], ["O", 0.8418, 0.1031, 0.5324], ["O", 0.3643, 0.6716, 0.1508], ["La", 0.1928, 0.5995, 0.7362], ["O", 0.0725, 0.4085, 0.7308], ["O", 0.4308, 0.4769, 0.0049], ["O", 0.1962, 0.8868, 0.2339], ["O", 0.6923, 0.3713, 0.985], ["La", 0.7181, 0.9621, 0.9], ["O", 0.4935, 0.2988, 0.2106], ["O", 0.4191, 0.8911, 0.6852], ["B", 0.6583, 0.1667, 0.776], ["O", 0.5967, 0.0701, 0.7463], ["O", 0.1042, 0.839, 0.8725], ["La", 0.9589, 0.7963, 0.7033], ["O", 0.3195, 0.9195, 0.0395], ["O", 0.6596, 0.6102, 0.8512], ["O", 0.593, 0.0801, 0.0273], ["La", 0.5406, 0.6684, 0.0143], ["O", 0.2916, 0.3626, 0.3734], ["O", 0.0512, 0.6149, 0.0381], ["La", 0.1669, 0.3678, 0.5276], ["O", 0.6089, 0.2744, 0.7708]]}, "structure_after_r2scan": {"lattice_angstrom": [[12.075, 0.172, -0.123], [0.172, 11.592, 0.076], [-0.123, 0.076, 10.688]], "sites_fractional": [["B", 0.4011, 0.5107, 0.6434], ["O", 0.0079, 0.9065, 0.0793], ["O", 0.8577, 0.8174, 0.8382], ["La", 0.9361, 0.8134, 0.3107], ["B", 0.9192, 0.9773, 0.099], ["La", 0.6757, 0.6462, 0.3148], ["La", 0.3698, 0.1678, 0.284], ["La", 0.6447, 0.3349, 0.3545], ["O", 0.0967, 0.9196, 0.4128], ["O", 0.5597, 0.8426, 0.8616], ["O", 0.1428, 0.5567, 0.5096], ["La", 0.2183, 0.0189, 0.5934], ["O", 0.2374, 0.2119, 0.6816], ["La", 0.1581, 0.0594, 0.0568], ["O", 0.2438, 0.5223, 0.9327], ["La", 0.5317, 0.2896, 0.9888], ["La", 0.2203, 0.3128, 0.8661], ["O", 0.5775, 0.7671, 0.1681], ["B", 0.7332, 0.8019, 0.5433], ["La", 0.4584, 0.7659, 0.6653], ["O", 0.3598, 0.6124, 0.5884], ["O", 0.321, 0.4357, 0.6869], ["La", 0.3814, 0.4721, 0.2481], ["O", 0.8403, 0.6915, 0.1931], ["La", 0.706, 0.4486, 0.7312], ["B", 0.1397, 0.3123, 0.1766], ["O", 0.8968, 0.401, 0.8115], ["O", 0.7394, 0.0052, 0.4202], ["La", 0.4292, 0.2597, 0.6252], ["B", 0.8611, 0.4006, 0.4618], ["B", 0.3527, 0.5513, 0.9292], ["O", 0.563, 0.206, 0.475], ["La", 0.1659, 0.7158, 0.0768], ["O", 0.9694, 0.5846, 0.7488], ["B", 0.1514, 0.9607, 0.3106], ["B", 0.7984, 0.9906, 0.528], ["O", 0.5204, 0.0193, 0.2926], ["La", 0.9587, 0.157, 0.3584], ["O", 0.7743, 0.1643, 0.7855], ["O", 0.5446, 0.5108, 0.3467], ["La", 0.8817, 0.2588, 0.0101], ["O", 0.6285, 0.7682, 0.5309], ["O", 0.0311, 0.2718, 0.1692], ["O", 0.8024, 0.4847, 0.3924], ["O", 0.0841, 0.9639, 0.7715], ["La", 0.2245, 0.7177, 0.4243], ["La", 0.9647, 0.2001, 0.7023], ["O", 0.811, 0.3412, 0.5557], ["O", 0.8915, 0.9977, 0.2239], ["O", 0.0685, 0.1737, 0.5282], ["O", 0.3602, 0.0982, 0.4854], ["O", 0.1692, 0.7857, 0.6175], ["La", 0.5371, 0.0042, 0.5088], ["O", 0.3991, 0.837, 0.4477], ["O", 0.0515, 0.2012, 0.9044], ["La", 0.8809, 0.6475, 0.956], ["B", 0.9787, 0.4657, 0.7595], ["O", 0.6606, 0.5172, 0.1222], ["O", 0.3816, 0.6495, 0.8621], ["O", 0.075, 0.6869, 0.277], ["O", 0.1617, 0.4003, 0.2571], ["O", 0.8508, 0.0361, 0.0142], ["O", 0.511, 0.4851, 0.6586], ["O", 0.7558, 0.9047, 0.6138], ["O", 0.965, 0.367, 0.4218], ["O", 0.848, 0.4538, 0.0866], ["La", 0.9806, 0.5115, 0.2459], ["O", 0.8237, 0.7524, 0.4889], ["B", 0.1381, 0.8813, 0.8491], ["B", 0.7357, 0.4519, 0.0607], ["O", 0.7763, 0.2225, 0.224], ["La", 0.6876, 0.0523, 0.1949], ["O", 0.3942, 0.2112, 0.8717], ["La", 0.4138, 0.8594, 0.2331], ["O", 0.2233, 0.2624, 0.1076], ["O", 0.2284, 0.9069, 0.926], ["O", 0.1482, 0.078, 0.2844], ["La", 0.4301, 0.0074, 0.8992], ["O", 0.896, 0.0363, 0.561], ["O", 0.323, 0.666, 0.2092], ["La", 0.1811, 0.6067, 0.7223], ["O", 0.0735, 0.4068, 0.7202], ["O", 0.4336, 0.4882, 0.9971], ["O", 0.2066, 0.8865, 0.2333], ["O", 0.707, 0.3738, 0.9677], ["La", 0.722, 0.9577, 0.8534], ["O", 0.499, 0.2957, 0.2013], ["O", 0.3898, 0.9483, 0.6941], ["B", 0.6632, 0.1769, 0.75], ["O", 0.6031, 0.0825, 0.7157], ["O", 0.0975, 0.7693, 0.8567], ["La", 0.9693, 0.8195, 0.6763], ["O", 0.3471, 0.0356, 0.1012], ["O", 0.704, 0.6014, 0.8601], ["O", 0.6008, 0.0847, 0.9979], ["La", 0.5609, 0.6625, 0.9831], ["O", 0.3455, 0.3432, 0.4196], ["O", 0.0389, 0.5814, 0.0508], ["La", 0.1679, 0.3626, 0.5061], ["O", 0.6066, 0.2806, 0.759]]}, "run_times": ["r²SCAN and HSE06 on the channel's crystal in our DFT code (8 atoms): 26 s on 16 vCPUs (Intel Xeon).", "melt, quench and vibrations of the glass with PET-MAD, 6 runs (100 atoms): 1,218 to 2,133 s each on 4 vCPUs (AMD EPYC, Intel Xeon).", "r²SCAN relaxation of the glass in our DFT code, 6 runs (100 atoms): 133 to 934 s each on 16 vCPUs (AMD EPYC, Intel Xeon).", "levels of the glass in our DFT code, once with HSE06 and twice with dielectric-dependent PBE0, 6 runs (100 atoms): 219 to 405 s each on 16 vCPUs (AMD EPYC, Intel Xeon).", "melt and quench of the insulator on the channel with PET-MAD, 10 runs (214 atoms): 681 to 6,609 s each on 16 vCPUs (AMD EPYC, Intel Xeon).", "r²SCAN relaxation of the stack in our DFT code, 10 runs (214 atoms): 120 to 670 s each on 16 vCPUs (AMD EPYC, Intel Xeon)."]}